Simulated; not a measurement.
{"formula": "Ge3Si13", "space_group": "P1", "property": "electric field gradients and quadrupole couplings", "method": {"name": "r²SCAN", "program": "dft", "known_error": "In our tests on 74 crystals, 83 quadrupole couplings of various elements lay typically 10% from the measured ones, and within 25% four times in five, though small ones can be far off."}, "notes": ["The gradients are for atoms at rest. Vzz is the tensor's principal value of largest size. A coupling is the size of eQVzz/h, for the isotope's tabulated quadrupole moment Q (Stone, IAEA, INDC(NDS)-0833, 2021). A site's number counts its element's sites in the structure's order."], "caution": "Some of these results are doubtful; see the notes after them.", "structure": {"cell": {"a": 6.714, "b": 10.254, "c": 10.255, "alpha": 81.78, "beta": 70.9, "gamma": 83.74}, "sites": [["Ge", "1a", 0, 0, 0], ["Ge", "1a", 0.0008, 0.3736, 0.8759], ["Ge", "1a", 0.3724, 0.6059, 0.046], ["Ge", "1a", 0.5001, 0.8155, 0.062], ["Ge", "1a", 0.8728, 0.6736, 0.3581], ["Ge", "1a", 0.8739, 0.5506, 0.7305], ["Si", "1a", 0.0004, 0.2499, 0.2506], ["Si", "1a", -0.0003, 0.8787, 0.3754], ["Si", "1a", 0.0002, 0.755, 0.7478], ["Si", "1a", 0.0025, 0.498, 0.4966], ["Si", "1a", 0.3723, 0.8614, 0.2995], ["Si", "1a", 0.3725, 0.7369, 0.6708], ["Si", "1a", 0.3736, 0.1109, 0.5464], ["Si", "1a", 0.3746, 0.2329, 0.1717], ["Si", "1a", 0.3747, 0.4839, 0.4215], ["Si", "1a", 0.378, 0.9884, 0.9176], ["Si", "1a", 0.3794, 0.3597, 0.7941], ["Si", "1a", 0.4931, 0.6882, 0.4384], ["Si", "1a", 0.4962, 0.5636, 0.8082], ["Si", "1a", 0.499, 0.0631, 0.3134], ["Si", "1a", 0.5004, 0.1896, 0.9363], ["Si", "1a", 0.5008, 0.3127, 0.5613], ["Si", "1a", 0.5001, 0.4338, 0.1894], ["Si", "1a", 0.5002, 0.9393, 0.6854], ["Si", "1a", 0.8718, 0.1713, 0.857], ["Si", "1a", 0.8725, 0.0487, 0.2369], ["Si", "1a", 0.8722, 0.4203, 0.1126], ["Si", "1a", 0.8739, 0.9249, 0.6084], ["Si", "1a", 0.8748, 0.2968, 0.4835], ["Si", "1a", 0.8776, 0.7947, 0.982], ["Si", "1a", 0.9948, 0.6234, 0.1228], ["Si", "1a", 0.9994, 0.1264, 0.6239]], "relaxed_in": "r²SCAN", "starting_structure": "a calculated one from the Open Quantum Materials Database"}, "values": {"sites": {"Ge1": {"Vzz_1e21_V_per_m2": 0.42, "asymmetry": 0.4, "Vzz_axis": "towards a neighbouring Si", "isotope": "73Ge", "quadrupole_coupling_size_MHz": 1.98, "highest_NQR_line_MHz": 0.327}, "Ge2": {"Vzz_1e21_V_per_m2": 2.17, "asymmetry": 0.22, "Vzz_axis": "towards a neighbouring Ge", "isotope": "73Ge", "quadrupole_coupling_size_MHz": 10.3, "highest_NQR_line_MHz": 1.71}, "Ge3": {"Vzz_1e21_V_per_m2": 2.32, "asymmetry": 0.22, "Vzz_axis": "towards a neighbouring Ge", "isotope": "73Ge", "quadrupole_coupling_size_MHz": 11.0, "highest_NQR_line_MHz": 1.82}, "Ge4": {"Vzz_1e21_V_per_m2": 2.31, "asymmetry": 0.24, "Vzz_axis": "towards a neighbouring Ge", "isotope": "73Ge", "quadrupole_coupling_size_MHz": 10.9, "highest_NQR_line_MHz": 1.82}, "Ge5": {"Vzz_1e21_V_per_m2": -0.4, "asymmetry": 0.84, "Vzz_axis": "towards a neighbouring Si", "isotope": "73Ge", "quadrupole_coupling_size_MHz": 1.91, "highest_NQR_line_MHz": 0.3}, "Ge6": {"Vzz_1e21_V_per_m2": 2.26, "asymmetry": 0.13, "Vzz_axis": "towards a neighbouring Ge", "isotope": "73Ge", "quadrupole_coupling_size_MHz": 10.7, "highest_NQR_line_MHz": 1.78}, "Si1": {"Vzz_1e21_V_per_m2": 0.14, "asymmetry": 0.26}, "Si2": {"Vzz_1e21_V_per_m2": 0.91, "asymmetry": 0.1}, "Si3": {"Vzz_1e21_V_per_m2": 0.84, "asymmetry": 0.17}, "Si4": {"Vzz_1e21_V_per_m2": 0.8, "asymmetry": 0.91}, "Si5": {"Vzz_1e21_V_per_m2": 0.82, "asymmetry": 0.07}, "Si6": {"Vzz_1e21_V_per_m2": 0.193, "asymmetry": 0.55}, "Si7": {"Vzz_1e21_V_per_m2": -0.068, "asymmetry": 0.71}, "Si8": {"Vzz_1e21_V_per_m2": 0.137, "asymmetry": 0.73}, "Si9": {"Vzz_1e21_V_per_m2": -0.168, "asymmetry": 0.65}, "Si10": {"Vzz_1e21_V_per_m2": -0.76, "asymmetry": 0.97}, "Si11": {"Vzz_1e21_V_per_m2": 0.81, "asymmetry": 0.24}, "Si12": {"Vzz_1e21_V_per_m2": 0.82, "asymmetry": 0.14}, "Si13": {"Vzz_1e21_V_per_m2": -0.8, "asymmetry": 0.81}, "Si14": {"Vzz_1e21_V_per_m2": -0.096, "asymmetry": 0.56}, "Si15": {"Vzz_1e21_V_per_m2": 0.26, "asymmetry": 0.63}, "Si16": {"Vzz_1e21_V_per_m2": -0.125, "asymmetry": 0.28}, "Si17": {"Vzz_1e21_V_per_m2": 0.85, "asymmetry": 0.16}, "Si18": {"Vzz_1e21_V_per_m2": 0.111, "asymmetry": 0.68}, "Si19": {"Vzz_1e21_V_per_m2": 0.78, "asymmetry": 0.97}, "Si20": {"Vzz_1e21_V_per_m2": 0.87, "asymmetry": 0.15}, "Si21": {"Vzz_1e21_V_per_m2": 0.84, "asymmetry": 0.21}, "Si22": {"Vzz_1e21_V_per_m2": 0.104, "asymmetry": 0.38}, "Si23": {"Vzz_1e21_V_per_m2": 0.146, "asymmetry": 0.61}, "Si24": {"Vzz_1e21_V_per_m2": -0.88, "asymmetry": 0.96}, "Si25": {"Vzz_1e21_V_per_m2": -0.9, "asymmetry": 0.84}, "Si26": {"Vzz_1e21_V_per_m2": 0.166, "asymmetry": 0.47}}}, "ground_state": {"method": "r²SCAN", "program": "dft", "energy_above_hull_meV_per_atom": 5, "magnetic_order": "none"}, "notes_on_the_results": {"notes": ["By Löwdin's projections, Ge3's p orbital along the axis of Vzz holds 0.92 electrons, and the two across it 0.94 each on average; Ge4's p orbital along the axis of Vzz holds 0.92 electrons, and the two across it 0.94 each on average; Ge6's p orbital along the axis of Vzz holds 0.92 electrons, and the two across it 0.94 each on average. These counts move charge from anions to cations, so they compare only between sites with like neighbours, and to about 0.03 electron. In our tests an imbalance of under 0.2 electron followed the gradient poorly.", "Where the asymmetry is near 1, Vzz's sign and axis say little.", "The remaining notes are on the crystal's structure and ground state.", "At its size, the gap in r²SCAN is typically 20 to 40% too narrow, by our tests, and can be under half the real one."]}, "run_times": {"this_property": ["r²SCAN single point with electric field gradients (32 atoms, 72 k-points): 28 s on 16 vCPUs (AMD EPYC).", "r²SCAN single point (32 atoms, 72 k-points): 46 s on 16 vCPUs (AMD EPYC).", "Together these used 20 vCPU-minutes."]}}